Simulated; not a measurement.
{"formula": "RbIrPbH6", "space_group": "P3m1", "property": "spin–orbit splittings at the band edges", "method": {"name": "r²SCAN with spin–orbit coupling", "program": "dft", "known_error": "In our tests on 11 semiconductors with no atom heavier than tellurium, r²SCAN's split-off energies were typically 5% under the measured ones (in Carrier and Wei, arXiv:cond-mat/0403409), while its gaps are usually too narrow, and its spin splittings have had only one test against measurement (Sakano et al., arXiv:1205.3005)."}, "notes": ["The bands, and so the gap, were made self-consistent with spin–orbit coupling, with no atom moved.", "Coordinates of k are in the reciprocal axes of the conventional cell.", "The remaining notes are on the crystal's structure and ground state.", "The gap in r²SCAN is typically 20 to 30% too narrow, by our tests.", "With spin–orbit coupling a gap in r²SCAN is usually too narrow, so it needn't be nearer the real one than the gap without."], "structure": {"cell": {"a": 5.137, "c": 5.648}, "sites": [["Rb", "1a", 0, 0, 0], ["Ir", "1b", "1/3", "2/3", 0.3957], ["Pb", "1c", "2/3", "1/3", 0.5318], ["H", "3d", 0.1779, 0.8221, 0.5567], ["H", "3d", 0.4818, 0.5182, 0.211]], "relaxed_in": "r²SCAN", "starting_structure": "a calculated one from the Alexandria database"}, "values": {"r²SCAN_gap_without_the_coupling_eV": 2.28, "r²SCAN_gap_with_the_coupling_eV": 2.1, "valence_top_at": "near k = (0.26, 0.25, 0)", "conduction_bottom_at": "near k = (0, 0.47, 0.39)", "valence_spin_splitting_meV": 160, "conduction_spin_splitting_meV": 74, "conduction_spin_splitting_coefficient_α_eV_Å": 0.58}, "ground_state": {"method": "r²SCAN", "program": "dft", "energy_above_hull_meV_per_atom": 28, "magnetic_order": "none"}, "notes_on_the_results": {"notes": ["Without the coupling, neither edge is a threefold level that lies clear of the other bands, so no split-off energy is given.", "Spins at the valence edge: the band's two branches lie 159 meV apart. The edge is a valley away from the k-points at which time reversal makes them meet, so it has no linear coefficient. Of such points the band comes nearest to the edge at M, 92 meV lower, near which its branches part by 2αk, with α of 0.36 eV Å roughly across [1 0 −3] and next to nothing along it.", "Spins at the conduction edge: the band's two branches lie 74 meV apart. The edge lies 0.135 Å⁻¹ from L, where time reversal makes them meet, and 21 meV lower than the band there. Near L they part by 2αk, with a linear coefficient α of 0.58 eV Å along [0 1 0], 0.36 along [2 1 −1], and next to nothing at right angles to both. The edge's offset is partly in a direction with less splitting, and parts the levels only as 0.064 Å⁻¹ would at the largest α. The spins turn the opposite way to k as k goes round the point, in Dresselhaus's pattern. Their component along any one axis makes up at most 73% of their squared length, with each direction of k weighted by its splitting squared. The points that are equivalent to it, or nearly, have other axes, and over them all the share is 44%. Rashba's pattern makes up 6% of the spins' squared length, with the same weights.", "The remaining notes are on the crystal's structure and ground state.", "The crystal lies 28 meV per atom above another structure of this formula, one from our own calculations in space group P4/nmm."]}, "run_times": {"this_property": ["r²SCAN+SOC single point with band energies (9 atoms, 100 k-points, with a search for the band edges over many further k-points): 11 s on 16 vCPUs (AMD EPYC)."]}}